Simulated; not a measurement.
{"formula": "IrGeP", "space_group": "Pmn2_1", "property": "Seebeck coefficient against doping and temperature", "of": {"carriers": "electrons"}, "method": {"name": "Boltzmann equation at a constant relaxation time, on HSE06's bands with spin–orbit coupling, as our own script fitted them to its levels and r²SCAN's", "program": "The DFT code and BoltzTraP2 26.3.1", "known_error": "In our tests on five undoped semimetals at 300 K, it had the wrong sign in two, and missed the measured coefficients by 8 to 79 μV/K, while it gave another, Fe₂VAl, a false gap of about 1 eV. In later tests with the DFT code on ScAs and WSi₂, whose bands overlap by over 1 eV, it had the right signs, and missed their small coefficients by up to 7 μV/K. In our tests on 16 doped crystals with gaps under 1 eV in r²SCAN, it missed 66 measured coefficients by 20 μV/K in the median, and nine in ten by under 70."}, "notes": ["BoltzTraP2 interpolated the bands from 503 k-points that symmetry leaves distinct, and misses further points near the edges by about 2 meV.", "The undoped values hang on the gap, and the coefficient above all on the assumption that electrons and holes have the same relaxation time. At 300 K they hold only for a perfect crystal, since a real one's defects can outnumber so few carriers.", "Each mass is that of one parabolic band with as many electrons and the same conductivity or Seebeck coefficient. Those are of the electrons alone, and count the undoped crystal's own among them.", "The values without an axis are for grains of all orientations side by side.", "While one sign of carrier conducts, the coefficient depends on how the relaxation time changes with energy, and not on its length. The second set of values has scattering in proportion to the density of states, which in doped crystals missed measurements by more, nearly always falling short, and sometimes had the wrong sign.", "Doping only moves the Fermi level in the static crystal's bands, which is crude at 10²¹ per cm³. Phonon drag and polarons are left out, and whether the crystal can be so doped or so heated isn't calculated."], "caution": "Some of these results are doubtful; see the notes after them.", "values": {"net_doping_per_cm3": [1e+18, 1e+19, 1e+20, 1e+21], "seebeck_coefficient_microvolt_per_K": {"300 K": [-478, -286, -135, -37], "600 K": [-310, -396, -216, -72], "900 K": [93, -219, -265, -105]}, "seebeck_coefficient_with_scattering_by_density_of_states_microvolt_per_K": {"300 K": [-403, -212, -70, -17], "600 K": [64, -302, -147, -35], "900 K": [179, -27, -190, -53]}, "seebeck_coefficient_by_axis_microvolt_per_K": {"a": {"300 K": [-480, -288, -134, -39], "600 K": [-395, -400, -219, -76], "900 K": [-41, -299, -271, -110]}, "b": {"300 K": [-475, -283, -133, -34], "600 K": [-482, -395, -213, -68], "900 K": [-202, -360, -262, -100]}, "c": {"300 K": [-490, -298, -142, -42], "600 K": [177, -389, -228, -78], "900 K": [409, 173, -261, -110]}}, "conductivity_over_relaxation_time_1e18_per_ohm_m_s": {"300 K": [0.045, 0.45, 4.3, 39], "600 K": [0.063, 0.43, 4.2, 38], "900 K": [0.52, 0.62, 4.1, 36]}, "conductivity_over_relaxation_time_by_axis_1e18_per_ohm_m_s": {"a": {"300 K": [0.044, 0.43, 4.2, 40], "600 K": [0.057, 0.42, 4.2, 39], "900 K": [0.4, 0.57, 4.1, 38]}, "b": {"300 K": [0.078, 0.77, 7.3, 62], "600 K": [0.09, 0.72, 7.0, 59], "900 K": [0.51, 0.87, 6.6, 56]}, "c": {"300 K": [0.014, 0.14, 1.4, 15], "600 K": [0.042, 0.15, 1.5, 15], "900 K": [0.65, 0.43, 1.5, 14]}}, "undoped_seebeck_coefficient_microvolt_per_K": {"300 K": 345, "600 K": 186, "900 K": 136}, "undoped_seebeck_coefficient_with_scattering_by_density_of_states_microvolt_per_K": {"300 K": 695, "600 K": 343, "900 K": 194}, "undoped_seebeck_coefficient_by_axis_microvolt_per_K": {"a": {"300 K": 188, "600 K": 51, "900 K": 4}, "b": {"300 K": -174, "600 K": -176, "900 K": -164}, "c": {"300 K": 773, "600 K": 498, "900 K": 422}}, "undoped_conductivity_over_relaxation_time_1e18_per_ohm_m_s": {"300 K": 0.00022, "600 K": 0.055, "900 K": 0.53}, "undoped_conductivity_over_relaxation_time_by_axis_1e18_per_ohm_m_s": {"a": {"300 K": 0.00017, "600 K": 0.041, "900 K": 0.4}, "b": {"300 K": 0.0002, "600 K": 0.05, "900 K": 0.49}, "c": {"300 K": 0.0003, "600 K": 0.075, "900 K": 0.7}}, "undoped_carriers_of_each_sign_per_cm3": {"300 K": 1300000000000000.0, "600 K": 4.2e+17, "900 K": 4.8e+18}, "fermi_level_above_the_conduction_band_bottom_eV": {"300 K": [-0.07, -0.01, 0.08, 0.3], "600 K": [-0.21, -0.09, 0.04, 0.29], "900 K": [-0.25, -0.19, -0.01, 0.27]}, "conductivity_mass_in_electron_masses": {"300 K": [0.62, 0.63, 0.65, 0.72], "600 K": [0.66, 0.66, 0.67, 0.74], "900 K": [0.69, 0.69, 0.7, 0.78]}, "seebeck_mass_in_electron_masses": {"300 K": [0.89, 0.91, 1.1, 1.2], "600 K": [1.1, 1.1, 1.2, 1.2], "900 K": [1.2, 1.2, 1.2, 1.3]}, "highest_power_factor_over_relaxation_time_1e10_W_per_m_K2_s": {"300 K": 8.7, "600 K": 24, "900 K": 42}, "doping_at_that_power_factor_per_cm3": {"300 K": 2e+20, "600 K": 3e+20, "900 K": 5e+20}, "seebeck_coefficient_at_that_power_factor_microvolt_per_K": {"300 K": -97, "600 K": -132, "900 K": -142}, "with_a_coefficient_of_at_least_100_microvolt_per_K": {"highest_power_factor_over_relaxation_time_1e10_W_per_m_K2_s": {"300 K": 8.7}, "doping_at_that_power_factor_per_cm3": {"300 K": 2e+20}, "seebeck_coefficient_at_that_power_factor_microvolt_per_K": {"300 K": -101}}, "gap_of_these_bands_eV": 0.45}, "structure": {"cell": {"a": 2.904, "b": 5.388, "c": 6.101}, "sites": [["Ir", "2a", 0, 0.2265, 0], ["Ge", "2a", 0, 0.4099, 0.3724], ["P", "2a", 0, 0.0816, 0.6323]], "relaxed_in": "r²SCAN", "starting_structure": "a calculated one from the Alexandria database"}, "ground_state": {"method": "r²SCAN", "program": "dft", "energy_above_hull_meV_per_atom": 10, "magnetic_order": "none"}, "notes_on_the_results": {"notes": ["The bands are r²SCAN's, corrected by a fit to HSE06's own levels at 71 k-points. Near the edges the fit misses a point that is left out of it by about 6 meV, on average.", "The bands have a gap of 0.45 eV, against a gap of 0.14 eV in r²SCAN with spin–orbit coupling.", "Within 0.3 eV of their bottom, the conduction bands have minima at a point near k = (0.3, 0, 0) (2 valleys, in one spin–orbit branch) and at a point near k = (0.3, 0, 0) (2 valleys, in one spin–orbit branch, 0.08 eV higher). Here k is in the reciprocal axes of the conventional cell. Valleys with a barrier of under 15 meV between them count as one. Where the coupling parts the spins, a valley that is named for a point may lie beside it.", "The undoped crystal's own electrons and holes change the coefficient by 10 μV/K or more up to 10¹⁸ per cm³ at 600 K and up to 10¹⁹ at 900 K, and the second set's often at heavier doping and lower temperature too. Those values, of which some even have their sign reversed, hang on the gap, and on giving electrons and holes the same relaxation time.", "The highest power factor is sought among the dopings of 10¹⁷ to 10²¹ per cm³ that give the coefficient the carriers' own sign, and leave the Fermi level within 0.5 eV of the gap. At 300 K its coefficient is under 100 μV/K in size, so the carriers' own conduction of heat would leave a poor thermoelectric.", "The remaining notes are on the crystal's structure and ground state.", "In r²SCAN, a gap as narrow as this crystal's is often half the real one, or less."]}, "run_times": {"this_property": ["r²SCAN+SOC single point with band energies, 6 runs (6 atoms, 200 k-points): from 4 s (bands at 27 k-points) to 28 s (bands at 116 k-points) on 16 vCPUs, summing to 82 s.", "r²SCAN+SOC single point with band energies, 3 runs (6 atoms, 200 k-points): from 32 s (bands at 9 k-points) to 34 s (bands at 22 k-points) on 4 vCPUs (Intel Xeon), summing to 99 s.", "Gaussian-process model of a hybrid's correction to the bands, 4 runs: 2 s each on 4 vCPUs (AMD EPYC), summing to 8 s.", "HSE06+SOC single point with band energies, 3 runs (6 atoms, 72 k-points, light settings): from 35 s to 1.7 min (both of those: bands at 15 k-points) on 16 vCPUs, summing to 3.0 min.", "BoltzTraP2, band interpolation and Boltzmann transport (6 atoms, 8 bands, 503 irreducible k-points): 40 s on 4 vCPUs (AMD EPYC).", "BoltzTraP2, band interpolation and search for valleys (6 atoms, 8 bands, 503 irreducible k-points): 27 s on 4 vCPUs (AMD EPYC).", "Together these used 81 vCPU-minutes."]}}